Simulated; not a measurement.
{"formula": "TiMnFeSn", "space_group": "F-43m", "property": "plasma frequency and Fermi velocity", "method": {"name": "r²SCAN", "program": "The DFT code and BoltzTraP2 26.3.1", "known_error": "In our tests on 28 metals, its plasma frequencies missed the measured ones by 13% in the median and were mostly too high, most of all in the magnets Fe and FeSn, at 1.7 and 2.6 times the measured."}, "notes": ["BoltzTraP2 interpolated the bands from 286 irreducible k-points. The sums over the Fermi surface are at 300 K, without spin–orbit coupling. The plasma frequency is Drude's, unscreened. All electrons are taken to have one mean free path λ, which isn't calculated. Correlations that make electrons heavier are left out.", "These are the figures of the magnetic order that is given, and can change much with that order.", "The remaining notes are on the crystal's structure and ground state.", "r²SCAN puts the magnetic metals Cr, Fe and Co too low in energy beside many of their compounds, so one that has been made can seem unstable, most of all where that element is among its competing phases.", "r²SCAN can give a metal moments that are too large, or that the real one lacks, and can choose the wrong order."], "structure": {"cell": {"a": 6.3}, "sites": [["Ti", "4a", 0, 0, 0], ["Mn", "4c", 0.25, 0.25, 0.25], ["Fe", "4d", 0.75, 0.75, 0.75], ["Sn", "4b", 0.5, 0.5, 0.5]], "relaxed_in": "r²SCAN", "starting_structure": "a calculated one from the Open Quantum Materials Database"}, "values": {"plasma_frequency_eV": 3.01, "rms_fermi_velocity_1e5_m_per_s": 3.46, "resistivity_times_mean_free_path_1e-16_ohm_m2": 21.9, "spin_polarisation_of_current_percent": 70}, "ground_state": {"method": "r²SCAN", "program": "dft", "energy_above_hull_meV_per_atom": 27, "magnetic_order": "ferrimagnetic"}, "notes_on_the_results": {"notes": ["The mean plasma frequency is 2.77 eV for the majority spin and 1.17 eV for the minority spin, which add in squares. In these sums the two spins have 0.18 and 0.27 states per eV and atom, with root-mean-square velocities of 5.02 and 1.74 × 10⁵ m/s. With one relaxation time, the current's spin polarisation is 70%, in favour of the majority spin."]}, "run_times": {"this_property": ["r²SCAN single point with band energies, 3 runs (4 atoms, 15×15×15 k-mesh, spin-polarised): from 24 s (bands at 120 k-points) to 37 s (bands at 286 k-points) on 4 vCPUs (AMD EPYC), summing to 89 s.", "r²SCAN single point with band energies, 2 runs (4 atoms, 15×15×15 k-mesh, bands at 320 k-points, spin-polarised): 14 s each on 16 vCPUs (AMD EPYC).", "BoltzTraP2, band interpolation and Boltzmann transport, 3 runs (4 atoms): from 16 s (8 bands, 286 irreducible k-points) to 18 s (9 bands, 120 irreducible k-points) on 4 vCPUs (AMD EPYC), summing to 51 s.", "Together these used 17 vCPU-minutes."]}}